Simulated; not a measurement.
{"formula": "Bi4Ti3O12", "space_group": "C2/m", "property": "elastic stiffness", "method": {"name": "r²SCAN, from the stresses under strains of about 1% with the atoms relaxed, at 0 K", "program": "dft", "known_error": "In our tests of r²SCAN on semiconductors and insulators without moments, the bulk modulus was typically 6% from the measured one (167 crystals), and the shear modulus 4%, mostly too high (57)."}, "notes": ["The constants are the independent ones, in Voigt's notation, with x along a and y in the plane of a and b.", "The first three moduli are a polycrystal's, as Hill's means of Reuss's and Voigt's bounds, and they give the sound speeds and the Debye temperature. The hydrostatic bulk modulus is a single crystal's, in the limit of zero pressure. The minimum conductivity is Cahill's estimate of what vibrations alone would carry in the same solid fully disordered, at high temperature, and isn't the crystal's.", "An elastically stable crystal can still have unstable vibrations.", "The values leave out spin–orbit coupling.", "The remaining notes are on the crystal's structure and ground state.", "With spin–orbit coupling a gap in r²SCAN is usually too narrow, so it needn't be nearer the real one than the gap without."], "caution": "Some of these results are doubtful; see the notes after them.", "values": {"bulk_modulus_GPa": 91.0, "shear_modulus_GPa": 43.4, "young_modulus_GPa": 112, "poisson_ratio": 0.29, "elastically_stable": true, "elastic_constants_GPa": {"C11": 208, "C12": 51.6, "C13": 58.5, "C22": 228, "C23": 67.6, "C33": 132, "C44": 21.4, "C55": 72.1, "C66": 61.0, "C15": -38.2, "C25": -31.8, "C35": -38.1, "C46": -24.3}, "density_g_per_cm3": 7.91, "hydrostatic_bulk_modulus_GPa": 79.2, "bulk_modulus_bounds_GPa": [79.2, 103], "shear_modulus_bounds_GPa": [29.9, 57.0], "universal_anisotropy_index": 4.8, "bulk_over_shear_modulus": 2.09, "young_moduli_along_x_y_z_GPa": [173, 189, 95.3], "linear_compressibilities_along_x_y_z_per_TPa": [3.52, 2.55, 6.55], "longitudinal_sound_speed_km_per_s": 4.34, "transverse_sound_speed_km_per_s": 2.34, "mean_sound_speed_km_per_s": 2.62, "debye_temperature_K": 332, "minimum_lattice_thermal_conductivity_W_per_m_K": 0.91}, "measured": ["Measured on Bi4Ti3O12 (phase not stated): density 8.04 g/cm³.", "Measured on Bi4Ti3O12 (orthorhombic, Aea2): density 7.85 g/cm³."], "structure": {"cell": {"a": 5.486, "b": 5.403, "c": 16.711, "beta": 96.93}, "sites": [["Bi", "4i", 0.2517, 0, 0.5765], ["Bi", "4i", 0.3687, 0, 0.8666], ["Ti", "2a", 0, 0, 0], ["Ti", "4i", 0.116, 0, 0.257], ["O", "4e", 0.25, 0.25, 0], ["O", "4h", 0, 0.25, 0.5], ["O", "4i", 0.0231, 0, 0.1193], ["O", "4i", 0.1422, 0, 0.3635], ["O", "8j", 0.1713, 0.2401, 0.7665]], "relaxed_in": "r²SCAN", "starting_structure": "a calculated one from the Alexandria database"}, "ground_state": {"method": "r²SCAN", "program": "dft", "energy_above_hull_meV_per_atom": 30, "magnetic_order": "none"}, "notes_on_the_results": {"notes": ["The crystal is so anisotropic that its polycrystal's shear modulus, and what follows from that, is only a rough guide.", "The remaining notes are on the crystal's structure and ground state.", "The crystal lies 30 meV per atom above another structure of this formula, one from the Materials Project in space group Pc.", "Without spin–orbit coupling, a wide gap in r²SCAN of an oxide of Bi is typically within about 10% of the measured edge of absorption."]}, "run_times": {"this_property": ["r²SCAN relaxation in a fixed cell for the elastic constants, 9 runs (19 atoms, 100 k-points): from 16 s (4 steps) to 47 s (9 steps) on 16 vCPUs (AMD EPYC), summing to 4.3 min."]}}